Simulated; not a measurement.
{"formula": "Mn6AlP4", "space_group": "P-6m2", "property": "electric field gradients and quadrupole couplings", "method": {"name": "r²SCAN", "program": "dft", "known_error": "In our tests on 74 crystals, none a known magnet or with a U, 83 quadrupole couplings lay typically 10% from the measured ones, but small ones can be far off, and in four salts with nearly degenerate d orbitals Fe's Mössbauer splittings were mostly 1.6 to 3 times too large."}, "notes": ["The gradients are for atoms at rest. Vzz is the tensor's principal value of largest size. A coupling is the size of eQVzz/h, for the isotope's tabulated quadrupole moment Q (Stone, IAEA, INDC(NDS)-0833, 2021). A site's number counts its element's sites in the structure's order.", "The remaining notes are on the crystal's structure and ground state.", "A non-collinear magnetic order, of which none was calculated, may be lower.", "r²SCAN can give a metal moments that are too large, or that the real one lacks, and can choose the wrong order."], "caution": "Some of these results are doubtful; see the notes after them.", "values": {"sites": {"Mn1": {"Vzz_1e21_V_per_m2": 3.02, "asymmetry": 0.91, "isotope": "55Mn", "quadrupole_coupling_size_MHz": 24.1, "highest_NQR_line_MHz": 6.46}, "Mn2": {"Vzz_1e21_V_per_m2": -4.07, "asymmetry": 0.46, "isotope": "55Mn", "quadrupole_coupling_size_MHz": 32.4, "highest_NQR_line_MHz": 9.37}, "Al": {"Vzz_1e21_V_per_m2": 0.43, "asymmetry": 0.76, "Vzz_axis": "along c", "isotope": "27Al", "quadrupole_coupling_size_MHz": 1.54, "highest_NQR_line_MHz": 0.424}, "P1": {"Vzz_1e21_V_per_m2": -1.17, "asymmetry": 0.39}, "P2": {"Vzz_1e21_V_per_m2": -3.51, "asymmetry": 0.29}}}, "structure": {"cell": {"a": 6.967, "c": 3.3}, "sites": [["Mn", "3j", 0.533, 0.467, 0], ["Mn", "3k", 0.1978, 0.8022, 0.5], ["Al", "1a", 0, 0, 0], ["P", "1c", "1/3", "2/3", 0], ["P", "3k", 0.8227, 0.1773, 0.5]], "relaxed_in": "r²SCAN", "starting_structure": "a calculated one from the Alexandria database"}, "ground_state": {"method": "r²SCAN", "program": "dft", "energy_above_hull_meV_per_atom": 106, "magnetic_order": "antiferromagnetic", "kind_of_order_is_decided_in_this_method": false}, "notes_on_the_results": {"notes": ["By Löwdin's projections, Al's p orbital along the axis of Vzz holds 0.61 electrons, and the two across it 0.72 each on average. These counts move charge from anions to cations, so they compare only between sites with like neighbours, and to about 0.03 electron. In our tests an imbalance of under 0.2 electron followed the gradient poorly.", "At Mn1, Mn2, P1 and P2, a coarser mesh of k-points may change the gradient by up to a quarter, or by 0.04 × 10²¹ V/m² where it is small.", "The gradients are those of the magnetic state, whose order, uneven filling of the orbitals or slight distortion can give a site a gradient or an asymmetry that the structure's symmetry forbids. Where it makes a site's atoms differ, the largest is given. Vzz runs from −2.77 to +3.02 at Mn1, from −4.07 to −3.43 at Mn2 and from −3.51 to −2.46 at P2. An NQR line leaves out the hyperfine field of that order, which would split it.", "Where the asymmetry is near 1, Vzz's sign and axis say little.", "The remaining notes are on the crystal's structure and ground state.", "The magnetic order is undecided, since the lowest states are too close to rank with confidence.", "In its magnetic order, a distortion strains the crystal by up to 0.5% and shifts atoms by up to 0.03 Å, which is averaged out in the structure that is given."]}, "run_times": {"this_property": ["r²SCAN single point with electric field gradients, 2 runs (22 atoms, spin-polarised): 75 s (330 k-points) and 1.9 min (672 k-points) on 16 vCPUs (AMD EPYC).", "r²SCAN single point (22 atoms, 360 k-points, spin-polarised): 1.8 min on 16 vCPUs (AMD EPYC).", "Together these used 78 vCPU-minutes."]}}